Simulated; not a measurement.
{"formula": "HfAu2", "space_group": "I4/mmm", "property": "optical response and colour of a metal", "method": {"name": "r²SCAN", "program": "dft", "known_error": "In our tests on 21 metals, its reflectance near 633 nm missed the measured one by 4 percentage points in the median, but by 19 to 28 in copper, TiN and AuAl₂, and in an earlier test by 38 in VN."}, "notes": ["The spectrum is that of independent particles, without local fields or spin–orbit coupling. The free electrons' damping isn't calculated, but taken as 0.1 eV. The transitions between bands are smeared by 0.1 eV, and their lifetimes, which would smooth peaks and dips, are left out.", "A reflectance is a flat surface's at normal incidence, and the colour is that of its mirror reflection in daylight. They and ε are means over polarisations. The film is free-standing and has that mean ε, and the sunlight is AM1.5G. The sphere is far smaller than the wavelength, and a value for a range is a mean over photon energy. The dip is the lowest clear local minimum from 390 to 750 nm, and its place is only rough.", "r²SCAN puts the filled d bands of Au too high, so any transitions from them begin too low, in a true metal by some tenths of an eV. These are the figures of the magnetic order that is given, and can change much with that order. The plasma energy and colour can be far off if the moments are false.", "The lowest plasmon is taken as the first energy at which ε₁ rises through zero with an ε₂ under 2, or under 5 if that zero is sharp. The strongest peak of energy loss can lie far higher. Over 8 eV ε₁ often grazes zero, so the plasmon can be many eV wide, and another zero could have counted. Its energy hasn't been tested against measurement."], "caution": "The crystal's structure or ground state is in some doubt; see the notes after the results.", "values": {"unscreened_plasma_energy_of_free_electrons_eV": 3.33, "least_unscreened_plasma_energy_over_polarisations_eV": 2.83, "polarisation_of_plasmon_and_onset": "across c", "lowest_plasmon_eV": 11.03, "interband_onset_eV": null, "reflectance_percent": {"450 nm": 51, "550 nm": 47, "633 nm": 42, "650 nm": 42}, "permittivity_at_633_nm": {"ε1": 9.9, "ε2": 14}, "dip_in_reflectance": {"wavelength_nm": 630, "reflectance_percent": 42}, "interband_ε2": {"0.5 eV": 27, "0.75 eV": 22, "1 eV": 23, "1.25 eV": 22, "1.5 eV": 19, "2 eV": 14, "3 eV": 15, "5 eV": 11}, "colour_CIELAB": {"L*": 74, "a*": -3, "b*": -5, "C*": 6}, "sunlight_absorbed_by_an_opaque_piece_percent": 50, "daylight_through_a_10_nm_film_percent": 24, "width_of_hyperbolic_range_eV": 0.0, "absorption_of_a_small_sphere_in_water_um2_per_um3": {"400 to 700 nm": 11, "700 to 1350 nm": 5.8}, "mean_interband_ε2_from_800_to_2500_nm": 22}, "structure": {"cell": {"a": 3.553, "c": 8.722}, "sites": [["Hf", "2a", 0, 0, 0], ["Au", "4e", 0, 0, 0.3325]], "relaxed_in": "r²SCAN", "starting_structure": "a calculated one from the Materials Project"}, "ground_state": {"method": "r²SCAN", "program": "dft", "energy_above_hull_meV_per_atom": 0, "magnetic_order": "ferromagnetic", "kind_of_order_is_decided_in_this_method": false}, "notes_on_the_results": {"notes": ["The free electrons' plasma energy is 3.33 eV (3.6 across c and 2.8 along c). The plasmon is given for light polarised across c, where the crystal conducts best. That polarisation's ε₁ first rises through zero at 0.85 eV, but with an ε₂ of 26 that is too damped to count as a plasmon. The lowest zero that is sharp, or has little loss, is the plasmon at 11.03 eV.", "Up to 8 eV, the mean ε₂ of the transitions between bands has local peaks of 23 at 2.5 eV and 15 at 5.5 eV. For light polarised across c, the ε₂ of the transitions between bands is already over 1 at 0.3 eV, the lowest energy that is looked at, so no onset is given. A clear window, in which it stays under 1 just above the plasmon, is looked for only where the plasmon lies under 5 eV.", "At 633 nm, depending on the polarisation, it reflects 39% across c and 47% along c, a contrast of 8 points.", "Between 0.5 and 5 eV, a small sphere of it in water absorbs with its most prominent peak at 3.76 eV, where its cross-section for each volume is 34 μm² per μm³ and ε is −1.3 + 5.9i for the polarisation that absorbs most. The sphere's plasmon needs ε₁ near −3.5 and a small ε₂.", "From 2.80 eV to 3.83 eV, ε₁ is negative for one polarisation and positive for another, and that is the widest of several such stretches. But to count as hyperbolic it has to be larger in size than ε₂ in both, and no such range is 0.05 eV wide. Within that stretch it comes nearest at 3.56 eV, where ε is 5.6 + 12i across c and −4.8 + 8.1i along c.", "The remaining notes are on the crystal's structure and ground state.", "The magnetic order is undecided, since the lowest states are too close to rank with confidence. DFT often gives a metal weak moments that the real one lacks, so this one's may not be real."]}, "run_times": {"this_property": ["r²SCAN single point with independent-particle optics (3 atoms, 4,000 k-points, 22 empty bands, spin-polarised): 28 min on 4 vCPUs (AMD EPYC)."]}}